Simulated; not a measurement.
{"formula": "Y3InO6", "space_group": "R-3", "property": "surface energy and band edges", "of": {"face": "(1 0 -1 1)", "terminations": ["O, with Y at 0.43 Å beneath it as cut", "O, with YO at 0.14 Å beneath it as cut"]}, "method": {"name": "r²SCAN on a slab", "program": "dft"}, "notes": ["The cut breaks 13.7 Y–O (2.22 to 2.34 Å) and 2.3 In–O (2.20 Å) bonds per nm², for the two new faces together.", "The slab's two sides differ, so its energy and stress are their means, and any pair of numbers is in the order of the terminations.", "The slab is bare and stoichiometric. A learned potential (PET-OMat) chose its cut.", "The remaining notes are on the crystal's structure and ground state.", "The gap in r²SCAN is typically 20 to 30% too narrow, by our tests."], "caution": "Some of these results are doubtful; see the notes after them.", "structure": {"cell": {"a": 9.52, "c": 11.063}, "sites": [["Y", "18f", 0.0407, 0.2665, 0.2065], ["In", "3a", 0, 0, 0], ["In", "3b", 0, 0, 0.5], ["O", "18f", 0.0267, 0.2136, 0.4028], ["O", "18f", 0.028, 0.1872, 0.8752]], "relaxed_in": "r²SCAN", "starting_structure": "a calculated one from the Alexandria database", "slab": {"atoms": 60, "thickness_A": 19.8, "surface_cell": {"a": 6.62, "b": 6.62, "gamma": 92.0}}}, "values": {"mean_surface_energy_J_per_m2": null, "ionisation_energy_eV": null, "electron_affinity_eV": null}, "ground_state": {"method": "r²SCAN", "program": "dft", "energy_above_hull_meV_per_atom": 9, "magnetic_order": "none"}, "notes_on_the_results": {"notes": ["As cut, the slab has an electric field inside, from a polar cut or from charge that passes between its sides, and it wasn't relaxed. Another termination of this face needn't have one. Such a field tilts a slab's levels, and makes its energy depend on its thickness. So its figures are unreliable, and none is given as a value.", "The remaining notes are on the crystal's structure and ground state.", "Learned potentials relaxed some other structures of this formula and put them higher, and DFT didn't calculate them, so one may still be lower."], "on_the_method": {"known_error": "None applies, since it gives no value."}}, "run_times": {"this_property": ["The learned potential PET-OMat, first guess at the structure, which DFT may not use (20 atoms): 8 s on 4 vCPUs (Intel Xeon).", "The learned potential PET-OMat, screening and relaxations of candidate slabs, 4 runs (at most 128 atoms): from 66 s (1 face) to 6.9 min (14 faces) on 16 vCPUs, summing to 11 min.", "r²SCAN relaxation in a fixed cell, 6 runs (cell with vacuum): from 56 s (80 atoms, 4 k-points, 8 steps) to 4.5 min (120 atoms, 4 k-points, 12 steps) on 16 vCPUs (AMD EPYC), summing to 13 min.", "r²SCAN single point, 16 runs: from 10 s (20 atoms, 56 k-points) to 4.6 min (60 atoms, 81 k-points, cell with vacuum) on 16 vCPUs (AMD EPYC), summing to 22 min.", "r²SCAN single point, 2 runs (20 atoms): 11 s (4×4×4 k-mesh) and 25 s (48 k-points) on 4 vCPUs.", "r²SCAN single point with band energies, 3 runs (cell with vacuum): from 2.0 min (120 atoms, 12 k-points, bands at 14 k-points) to 5.5 min (180 atoms, 4 k-points, bands at 14 k-points) on 16 vCPUs (AMD EPYC), summing to 9.9 min.", "r²SCAN single point with band energies, 2 runs (20 atoms, bands at 1 k-point): 6 s (3×3×3 k-mesh) and 7 s (32 k-points) on 4 vCPUs (AMD EPYC).", "HSE06 single point with band energies (20 atoms, 3×3×3 k-mesh, bands at 2 k-points): 27 s on 16 vCPUs (AMD EPYC).", "HSE06 single point, 3 runs (cell with vacuum): from 80 min (120 atoms, 2 k-points) to 2.4 h (80 atoms, 4 k-points) on 32 vCPUs, summing to 5.1 h.", "Together these used 178 vCPU-hours.", "These runs were for 5 cuts of its faces together."]}}